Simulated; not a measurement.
{"formula": "Ta2V", "space_group": "Cmcm", "property": "electric field gradients and quadrupole couplings", "method": {"name": "r²SCAN", "program": "dft", "known_error": "In our tests on 74 crystals, 83 quadrupole couplings of various elements lay typically 10% from the measured ones, and within 25% four times in five, though small ones can be far off."}, "notes": ["The gradients are for atoms at rest. Vzz is the tensor's principal value of largest size. A coupling is the size of eQVzz/h, for the isotope's tabulated quadrupole moment Q (Stone, IAEA, INDC(NDS)-0833, 2021). A site's number counts its element's sites in the structure's order.", "Spin–orbit coupling is left out, which can move the gradients at and beside Ta. In our tests it moved some heavy elements' by next to nothing, and Bi's in Bi₂Se₃ by over half."], "caution": "Some of these results are doubtful; see the notes after them.", "structure": {"cell": {"a": 5.16, "b": 9.186, "c": 8.464}, "sites": [["Ta", "4a", 0, 0, 0], ["Ta", "4c", 0, 0.1793, 0.25], ["Ta", "8f", 0, 0.3336, 0.5628], ["V", "8g", 0.2424, 0.4202, 0.25]], "relaxed_in": "r²SCAN", "starting_structure": "a calculated one from the Open Quantum Materials Database"}, "values": {"sites": {"Ta1": {"Vzz_1e21_V_per_m2": 51.0, "asymmetry": 0.03, "isotope": "181Ta", "quadrupole_coupling_size_MHz": 3907, "highest_NQR_line_MHz": 837}, "Ta2": {"Vzz_1e21_V_per_m2": 18.5, "asymmetry": 0.62, "isotope": "181Ta", "quadrupole_coupling_size_MHz": 1419, "highest_NQR_line_MHz": 292}, "Ta3": {"Vzz_1e21_V_per_m2": 4.21, "asymmetry": 0.46, "isotope": "181Ta", "quadrupole_coupling_size_MHz": 323, "highest_NQR_line_MHz": 67.7}, "V": {"Vzz_1e21_V_per_m2": -1.95, "asymmetry": 0.25, "Vzz_axis": "at 56° to its shortest bond (to V)", "isotope": "51V", "quadrupole_coupling_size_MHz": 2.45, "highest_NQR_line_MHz": 0.522}}}, "ground_state": {"method": "r²SCAN", "program": "dft", "energy_above_hull_meV_per_atom": 55, "magnetic_order": "none"}, "notes_on_the_results": {"notes": ["By Löwdin's projections, V's d orbitals hold 3.97 electrons, and dxy + dx²−y² − (dxz + dyz)/2 − dz² is +0.04, with z along the axis of Vzz. These counts move charge from anions to cations, so they compare only between sites with like neighbours, and to about 0.03 electron. A positive imbalance makes Vzz more positive, but uneven p orbitals, which aren't counted, often outweigh it.", "At Ta1, Ta2 and Ta3, a coarser mesh of k-points may change the gradient by up to a quarter, or by 0.04 × 10²¹ V/m² where it is small."]}, "run_times": {"this_property": ["r²SCAN single point with electric field gradients, 2 runs (12 atoms): 6 s (480 k-points) and 9 s (960 k-points) on 16 vCPUs (AMD EPYC).", "r²SCAN single point (12 atoms, 480 k-points): 22 s on 16 vCPUs (Intel Xeon).", "Together these used 9.9 vCPU-minutes."]}}